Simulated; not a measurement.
{"material": "amorphous Al₈₀Sc₂₀ oxynitride with 35% N", "family": "amorphous high-κ oxides", "design": {"base": "Al", "second": "Sc", "second_percent": 20, "third": null, "third_percent": 0, "fourth": null, "fourth_percent": 0, "nitrogen": 35}, "nominal_atomic_percent": {"Al": 35.14, "N": 19.63, "O": 36.45, "Sc": 8.79}, "method": "One cell of this glass, which learned potentials quenched from the melt and DFT then relaxed. One cell's values scatter about the glass's. Springs kept the hot anions from pairing. So fast a quench leaves more disorder than a real glass has, and the composition may really crystallise or unmix. VASP then calculated the cells in r²SCAN+rVV10 at one k-point, without spin. A cell counts as relaxed if no force is over 0.15 eV/Å. A learned potential proposes how the ions follow a strain or a field, and directions in which it slides are pinned. That can leave one cell's modulus a fifth too high. The moduli are Voigt's averages, an upper bound. Neighbours are counted within 1.32 times the cation's usual distance to its three nearest anions, and their means are over the cations. The mean bond length averages each kind of bond's median. The formation energy is from the elements' crystals and molecules, whose runs had their own cutoff and k-meshes, with no correction. The electrons' responses are plain r²SCAN's. The spectrum is of independent electrons on a finer mesh, with the empty bands raised by HSE06's shift. Tauc's line is fitted where α is 30,000 to 200,000 per cm, and no gap is given where it ends well below the cells' lowest transitions. The index is at 633 nm, from ε∞ in a finite field, with that spectrum's dispersion.", "check_against_measurements": {"summary": "Against measurements on dense films and bulk glasses of oxides and oxynitrides, this method's mean error, and its root-mean-square error in a change, were: density 1% low and 5% (45 cases); Young's modulus 18% low and 21% (29 cases); index 1% high and 3% (34 cases); dielectric constant κ 3% low and 37% (76 cases); Tauc gap 13% low and 23% (31 cases, and 1 with no value). Over amorphous materials of all sorts, they were 1% high and 2% for 50 bond lengths, and 1% high and 13% for 53 coordination numbers. No formation energy or thermal conductivity was compared.", "properties": {"density": {"bar": "met", "least_change_taken_as_resolved": "12%"}, "Young's modulus": {"bar": "missed, with an error in a change of 21% (23% among films), against a bar of 11% and 64% for predicting no change", "least_change_taken_as_resolved": "26%"}, "refractive index": {"bar": "missed, with an error in a change of 4.1% among films, against a bar of 3.5% and 19% for predicting no change", "least_change_taken_as_resolved": "7%"}, "dielectric constant κ": {"bar": "missed, with an error in a change of 37% (45% among films), against a bar of 15% and 90% for predicting no change", "least_change_taken_as_resolved": "57%"}, "Tauc gap": {"bar": "missed, with an error in a change of 23%, against a bar of 9% and 39% for predicting no change", "least_change_taken_as_resolved": "26%"}, "mean bond length": {"bar": "missed, with an error in a change of 2.7% among films, against a bar of 2% and 22% for predicting no change", "least_change_taken_as_resolved": "4%"}, "mean coordination number": {"bar": "missed, with an error in a change of 13% (15% among films), against a bar of 10% and 69% for predicting no change", "least_change_taken_as_resolved": "17%"}}}, "atoms_in_the_cell": {"Al": 34, "N": 19, "O": 36, "Sc": 9}, "density_g_per_cm3": 3.213, "youngs_modulus_gpa": 188.034, "mean_coordination": 4.535, "mean_bond_length_angstrom": 1.932, "formation_energy_ev_per_atom": -2.646, "static_dielectric_constant": 10.998, "refractive_index": 1.927, "tauc_gap_ev": 4.249, "bulk_modulus_gpa": 147.772, "shear_modulus_gpa": 72.999, "electronic_dielectric_constant": 3.603, "hse06_gap_between_levels_at_gamma_ev": 4.195, "failures": [], "structure_from_the_learned_potential": {"cubic_cell_side_angstrom": 10.383, "positions_angstrom": {"Al": [[9.605, 0.861, 0.465], [2.512, 3.29, 1.597], [5.528, 4.196, 1.976], [4.649, 3.727, 4.782], [0.197, 5.219, 0.206], [9.763, 6.699, 5.1], [9.39, 7.267, 7.6], [4.128, 6.599, 3.556], [10.318, 0.184, 3.461], [5.735, 6.927, 1.123], [2.194, 7.785, 8.419], [7.43, 2.781, 5.459], [4.013, 5.798, 6.719], [7.993, 3.721, 10.336], [1.901, 4.837, 4.468], [5.952, 3.524, 7.863], [5.134, 9.606, 2.866], [6.42, 6.233, 8.598], [7.824, 9.953, 4.75], [6.3, 8.329, 6.936], [0.964, 5.012, 7.353], [8.095, 9.18, 9.132], [7.992, 1.633, 8.326], [8.796, 4.44, 7.694], [4.867, 9.289, 10.087], [3.683, 10.1, 7.957], [0.985, 7.37, 2.82], [7.632, 9.171, 1.303], [2.997, 7.733, 0.938], [0.207, 8.365, 0.122], [2.833, 1.353, 3.628], [2.395, 0.401, 0.471], [8.856, 6.276, 1.903], [2.357, 2.481, 6.677]], "N": [[7.609, 7.666, 8.216], [9.602, 5.698, 6.606], [9.318, 1.221, 2.226], [10.244, 4.689, 8.855], [0.113, 6.854, 1.232], [9.068, 4.594, 1.207], [2.886, 1.552, 1.814], [7.17, 9.449, 3.054], [3.676, 5.34, 4.912], [3.871, 0.417, 9.741], [4.66, 8.451, 1.314], [7.269, 4.605, 8.718], [8.63, 3.086, 4.112], [8.546, 2.74, 6.932], [0.29, 8.07, 8.684], [5.552, 5.883, 2.601], [5.788, 3.216, 6.077], [8.923, 2.204, 9.785], [9.124, 9.461, 0.288]], "O": [[5.44, 3.125, 3.344], [5.463, 6.76, 7.03], [9.437, 0.219, 5.065], [6.892, 1.078, 4.887], [9.889, 8.184, 6.086], [7.479, 7.333, 1.363], [2.188, 3.642, 8.079], [5.716, 0.697, 1.775], [5.349, 6.194, 9.999], [0.833, 1.548, 7.13], [3.565, 1.301, 7.14], [1.838, 9.056, 0.657], [0.891, 1.018, 10.192], [5.288, 9.777, 7.027], [4.915, 8.085, 4.031], [1.629, 3.952, 2.982], [8.544, 10.372, 7.921], [2.468, 6.634, 10.02], [4.093, 3.87, 0.872], [6.666, 3.185, 1.058], [2.189, 9.3, 7.335], [7.266, 8.474, 5.501], [2.383, 6.249, 7.387], [4.532, 4.615, 7.996], [4.148, 0.221, 4.027], [2.698, 6.965, 2.525], [1.128, 1.327, 4.113], [0.482, 8.963, 3.197], [3.918, 8.399, 8.852], [1.206, 3.895, 5.826], [6.236, 2.006, 8.765], [8.707, 6.599, 3.668], [3.31, 2.53, 4.979], [0.891, 6.299, 4.268], [1.532, 3.965, 0.307], [6.629, 9.481, 10.129]], "Sc": [[3.301, 4.888, 9.564], [6.844, 7.481, 3.761], [0.252, 9.774, 7.074], [10.065, 2.249, 5.54], [7.215, 1.715, 2.777], [0.57, 2.661, 9.051], [5.043, 1.796, 0.307], [4.964, 1.026, 5.743], [9.9, 3.215, 2.621]]}}, "structure_relaxed_by_dft": {"cubic_cell_side_angstrom": 10.38, "positions_angstrom": {"Al": [[9.602, 0.859, 0.461], [2.518, 3.288, 1.595], [5.528, 4.188, 1.972], [4.648, 3.73, 4.773], [0.203, 5.214, 0.204], [9.762, 6.701, 5.099], [9.384, 7.271, 7.597], [4.122, 6.601, 3.556], [10.317, 0.182, 3.463], [5.734, 6.927, 1.126], [2.187, 7.782, 8.408], [7.431, 2.794, 5.454], [4.008, 5.801, 6.717], [7.992, 3.712, 10.33], [1.893, 4.836, 4.47], [5.946, 3.526, 7.862], [5.133, 9.604, 2.869], [6.414, 6.228, 8.598], [7.82, 9.953, 4.762], [6.3, 8.326, 6.94], [0.964, 5.016, 7.349], [8.087, 9.184, 9.132], [7.992, 1.63, 8.314], [8.797, 4.443, 7.694], [4.87, 9.297, 10.085], [3.678, 10.092, 7.954], [0.987, 7.366, 2.819], [7.63, 9.174, 1.31], [2.999, 7.731, 0.926], [0.206, 8.36, 0.127], [2.834, 1.348, 3.633], [2.393, 0.401, 0.474], [8.853, 6.265, 1.909], [2.358, 2.479, 6.673]], "N": [[7.607, 7.664, 8.218], [9.604, 5.697, 6.607], [9.316, 1.222, 2.228], [10.254, 4.676, 8.851], [0.114, 6.846, 1.235], [9.07, 4.588, 1.197], [2.867, 1.546, 1.819], [7.174, 9.462, 3.062], [3.671, 5.34, 4.91], [3.87, 0.429, 9.739], [4.663, 8.453, 1.318], [7.267, 4.6, 8.72], [8.622, 3.11, 4.103], [8.552, 2.742, 6.925], [0.288, 8.057, 8.684], [5.543, 5.877, 2.603], [5.792, 3.235, 6.069], [8.919, 2.198, 9.782], [9.12, 9.456, 0.29]], "O": [[5.422, 3.113, 3.335], [5.459, 6.761, 7.029], [9.432, 0.229, 5.059], [6.896, 1.084, 4.905], [9.883, 8.188, 6.08], [7.472, 7.337, 1.39], [2.197, 3.64, 8.072], [5.713, 0.699, 1.78], [5.348, 6.193, 10.003], [0.834, 1.542, 7.127], [3.56, 1.294, 7.138], [1.84, 9.053, 0.653], [0.889, 1.01, 10.185], [5.286, 9.775, 7.028], [4.915, 8.084, 4.029], [1.637, 3.954, 2.978], [8.552, 10.366, 7.916], [2.462, 6.625, 10.01], [4.097, 3.854, 0.864], [6.676, 3.177, 1.064], [2.183, 9.296, 7.327], [7.26, 8.473, 5.503], [2.377, 6.249, 7.374], [4.532, 4.618, 7.993], [4.152, 0.222, 4.029], [2.701, 6.967, 2.516], [1.129, 1.323, 4.124], [0.474, 8.957, 3.195], [3.905, 8.406, 8.862], [1.204, 3.889, 5.827], [6.237, 2.005, 8.751], [8.698, 6.582, 3.674], [3.309, 2.529, 4.984], [0.89, 6.294, 4.266], [1.536, 3.956, 0.306], [6.626, 9.491, 10.129]], "Sc": [[3.292, 4.878, 9.556], [6.844, 7.479, 3.764], [0.246, 9.779, 7.067], [10.069, 2.257, 5.536], [7.217, 1.704, 2.785], [0.57, 2.655, 9.045], [5.057, 1.798, 0.307], [4.966, 1.03, 5.751], [9.904, 3.22, 2.61]]}}, "run_times": ["melt and quench on the learned potential PET-MAD-S 1.6 (with VASP's single points, to correct its pressure), 6 runs (98 to 100 atoms): 4,603 to 7,067 s each on 4 vCPUs (AMD EPYC, Intel Xeon).", "r²SCAN+rVV10 relaxation in VASP, 6 runs (98 to 100 atoms): 244 to 1,277 s each on 16 vCPUs (AMD EPYC).", "r²SCAN response to a field in VASP, 4 runs (98 to 100 atoms): 483 to 1,285 s each on 16 vCPUs (AMD EPYC, Intel Xeon).", "r²SCAN+rVV10 force constants in VASP, 4 runs (98 to 100 atoms): 429 to 625 s each on 16 vCPUs (AMD EPYC, Intel Xeon).", "r²SCAN+rVV10 elastic constants in VASP, 6 runs (98 to 100 atoms): 585 to 769 s each on 16 vCPUs (AMD EPYC, Intel Xeon).", "HSE06 levels in VASP, 4 runs (98 to 100 atoms): 104 to 190 s each on 16 vCPUs (AMD EPYC, Intel Xeon).", "r²SCAN optical spectrum in VASP, 4 runs (98 to 100 atoms): 395 to 563 s each on 16 vCPUs (AMD EPYC, Intel Xeon)."]}